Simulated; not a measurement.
{"formula": "Cu2CdSiSe4", "space_group": "Pmn2_1", "property": "point defect", "of": {"defect": "Si on Cu's site"}, "method": {"name": "HSE06 supercell at one k-point, with the atoms held where r²SCAN left them after a search in PBEsol, and corrected for its size", "program": "VASP 6.6.1, with our DFT code for the band gap and the permittivities, and pydefect 0.10.1 for the correction", "known_error": "This sort of defect wasn't checked systematically, but donors' levels deeper than 0.1 eV were 0.3 eV from measured ones on average, and anion vacancies' 0.5 eV."}, "notes": ["Charges from +3 to −1 were calculated, in a supercell of 48 atoms whose images lie 9.5 Å apart. There, at one mean-value k-point, away from Γ, VASP relaxed 19 defect structures with PBEsol, and then, with r²SCAN, the best at each charge that the defect held. A relaxation stops, often at its first step in the second functional, once it is predicted to gain under 4 meV more in the first or 8 meV in the second, and that gain is counted. One that runs out of steps may have up to 50 meV left. The size correction (after Kumagai and Oba) uses a static permittivity of 10.0 to 11.0 by axis.", "Only the nearest neighbours are listed, so longer bonds may be left out.", "A shallow level's depth isn't the hybrid's own, since the model takes its mass and permittivity from the study in r²SCAN.", "The remaining notes are on the crystal's structure and ground state.", "r²SCAN puts Cu's and Ag's filled d levels too high, so such a compound's gap is typically 0.6 to 1.1 eV too narrow, and can close."], "caution": "Some of these results are doubtful; see the notes after them.", "structure": {"cell": {"a": 8.016, "b": 6.809, "c": 6.569}, "sites": [["Cu", "4b", 0.2521, 0.1755, 0], ["Cd", "2a", 0, 0.6514, 0.0052], ["Si", "2a", 0, 0.3218, 0.5073], ["Se", "2a", 0, 0.2924, 0.1576], ["Se", "2a", 0, 0.6474, 0.6003], ["Se", "4b", 0.2277, 0.1572, 0.635]], "relaxed_in": "r²SCAN", "starting_structure": "a calculated one from the Materials Project"}, "values": {"host_band_gap_eV": 1.57, "stable_charges": [3, 1, 0], "transition_levels": [{"charges": "+3/+1", "above_valence_band_eV": 0.26, "below_conduction_band_eV": 1.31}, {"charges": "+1/0", "above_valence_band_eV": 1.55, "below_conduction_band_eV": 0.02, "kind": "shallow donor"}]}, "ground_state": {"method": "r²SCAN", "program": "our DFT code", "energy_above_hull_meV_per_atom": 0, "magnetic_order": "none"}, "notes_on_the_results": {"notes": ["VASP then ran HSE06 on five of the defect's structures and on the perfect cell, with the atoms held. Those are the states that were stable in r²SCAN or might become so, and the hybrid hasn't tested any other charge. The valence-band top is the perfect cell's highest level, moved by r²SCAN's step from its k-point to the true top, and the gap of 1.6 eV is HSE06's by our DFT code.", "As the Fermi level rises through the gap, the defect's charge goes from +3 to +1, then 0. (+3/+1) lies 0.26 eV above the valence-band top and 1.31 eV below the conduction-band bottom. It takes more than one electron at once (negative U), and there the charge +2 lies 0.10 eV higher. (+1/0) is shallow: no deeper state of its electron was found, and a hydrogen-like model with a calculated band mass of 0.14 free-electron masses binds it by roughly 0.017 eV. No negative state was found to be stable in the gap (though −1 misses by only 0.01 eV).", "Counting from the valence-band top, the study from r²SCAN's energies, in the same gap, has (+3/+1) at 0.28 eV; (+1/0) at 1.45 eV.", "At a charge of +3, it has 4 Se at 2.33 to 2.37 Å, where Cu had 4 Se at 2.41 to 2.44 Å. At a charge of +1, it has 3 Se at 2.43 to 2.53 Å, 1 Cd at 2.84 Å and 1 Si at 2.95 Å, where Cu had 4 Se at 2.41 to 2.44 Å, and lies 1.6 Å off the site.", "That near the valence-band top, and at so high a charge, (+3/+1) may not lie in the gap at all, given the error of the correction for the cell's size."]}, "run_times": {"this_property": ["Our DFT code, r²SCAN single point (16 atoms, 36 k-points): 22 s on 4 vCPUs (AMD EPYC).", "Our DFT code, HSE06 single point with band energies (16 atoms, 54 k-points, bands at 1 k-point): 3.5 min on 16 vCPUs (AMD EPYC).", "Our DFT code, r²SCAN single point with band energies (16 atoms, 54 k-points, bands at 4 k-points): 33 s on 4 vCPUs (AMD EPYC).", "Our DFT code, r²SCAN DFPT Γ-point phonons, permittivity and Born charges with their ground state (16 atoms, 120 k-points, further k-points of its own for the field's response): 5.0 min on 16 vCPUs (AMD EPYC).", "pydefect, finite-size charge corrections, 24 runs: 2 s each on 4 vCPUs, summing to 48 s.", "Its runs, timed or not, include those on the perfect crystal, and the semilocal search for the defect's structures."]}}